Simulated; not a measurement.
{"formula": "LaMgPt2Zn2", "space_group": "P-3m1", "property": "plasma frequency and Fermi velocity", "method": {"name": "r²SCAN", "program": "The DFT code and BoltzTraP2 26.3.1", "known_error": "In our tests on 28 metals, its plasma frequencies missed the measured ones by 13% in the median and were mostly too high, most of all in the magnets Fe and FeSn, at 1.7 and 2.6 times the measured."}, "notes": ["BoltzTraP2 interpolated the bands from 572 irreducible k-points. The sums over the Fermi surface are at 300 K, without spin–orbit coupling. The plasma frequency is Drude's, unscreened. All electrons are taken to have one mean free path λ, which isn't calculated. Correlations that make electrons heavier are left out."], "structure": {"cell": {"a": 4.401, "c": 6.883}, "sites": [["La", "1a", 0, 0, 0], ["Mg", "1b", 0, 0, 0.5], ["Pt", "2d", "1/3", "2/3", 0.2892], ["Zn", "2d", "1/3", "2/3", 0.6802]], "relaxed_in": "r²SCAN", "starting_structure": "a calculated one from the Alexandria database"}, "values": {"plasma_frequency_eV": 4.79, "rms_fermi_velocity_1e5_m_per_s": 7.55, "resistivity_times_mean_free_path_1e-16_ohm_m2": 16.9, "lowest_plasma_frequency_eV": 3.66, "highest_plasma_frequency_eV": 5.26, "resistivity_times_mean_free_path_along_best_axis_1e-16_ohm_m2": 14.3, "resistivity_times_mean_free_path_along_worst_axis_1e-16_ohm_m2": 26.6}, "ground_state": {"method": "r²SCAN", "program": "dft", "energy_above_hull_meV_per_atom": 0, "magnetic_order": "none"}, "notes_on_the_results": {"notes": ["The plasma frequency is 5.26 eV in the ab plane and 3.66 along c, with a root mean square of 4.79. On their own k-mesh, these sums have 0.30 states per eV and atom at the Fermi level.", "The resistivity times λ is 14.3 × 10⁻¹⁶ Ω m² in the ab plane and 26.6 along c, with a harmonic mean of 16.9."]}, "run_times": {"this_property": ["r²SCAN single point with band energies, 2 runs (6 atoms, 450 k-points): 12 s (bands at 82 k-points) and 18 s (bands at 238 k-points) on 4 vCPUs (AMD EPYC).", "r²SCAN single point with band energies, 3 runs (6 atoms, 450 k-points): from 9 s (bands at 320 k-points) to 10 s (bands at 572 k-points) on 16 vCPUs (AMD EPYC), summing to 29 s.", "BoltzTraP2, band interpolation and Boltzmann transport, 3 runs (6 atoms, 5 bands): from 12 s (82 irreducible k-points) to 16 s (572 irreducible k-points) on 4 vCPUs (Intel Xeon), summing to 40 s.", "Together these used 12 vCPU-minutes."]}}